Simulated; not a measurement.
{"formula": "CaGa", "space_group": "Cmcm", "property": "orbital make-up of the electronic states", "method": {"name": "r²SCAN, with Löwdin's projections of the states", "program": "our DFT code", "known_error": "In our tests on 61 crystals, our DFT code and VASP agreed within 0.05 eV on a centre and 1 point on a share nine times in ten, but another choice of orbitals often changes a share by 10 to 60% of itself, and typically moves a centre by 0.1 eV, or by 0.3 for an early metal's d and 0.7 for a metal's p."}, "notes": ["Our DFT code projects the states on free atoms' orbitals, made orthogonal by Löwdin's method, and our own script averages over energy, so counts and shares are approximate.", "A shell's centre is the mean energy of the middle 80% of its filled states, over all its element's atoms, and its marks are the means around their 10% and 90% points. Its count includes its share of the bonds, so a formally empty shell has one too.", "Energies are from the Fermi level, and states are counted down to −17 eV. A shell may have gaps between its marks, so its centre is a mean and needn't be a level. Weight in a distant band can pull a mark far out, and the centre too.", "Densities of states are of both spins, and are converged to about 5%, except beside narrow peaks and in dips. Those at the Fermi level are averaged over about 0.1 eV, so beside a steep edge they take in its tail.", "The rest of the states lies in shells that aren't named, such as most elements' outer s, or in no orbital, as between the atoms. Most metals' empty p shells aren't projected on, so their neighbours' counts and shares take in part of that weight.", "The empty d shell of Ca is projected on for the shares, and not for the counts.", "The d shell of Ca is wide enough to take in part of the neighbours' states, so its weight at the Fermi level can be too high."], "caution": "The crystal's structure or ground state is in some doubt; see the notes after the results.", "structure": {"cell": {"a": 4.11, "b": 11.474, "c": 4.366}, "sites": [["Ca", "4c", 0, 0.1455, 0.25], ["Ga", "4c", 0, 0.4335, 0.25]], "relaxed_in": "r²SCAN", "starting_structure": "a calculated one from the Materials Project"}, "values": {"filled_shells": {"Ga 4s": {"electrons_per_atom": 1.4, "centre_eV": -5.97, "lower_mark_eV": -8.0, "upper_mark_eV": -2.8}, "Ga 4p": {"electrons_per_atom": 2.9, "centre_eV": -1.68, "lower_mark_eV": -5.3, "upper_mark_eV": -0.4}}, "states_at_the_fermi_level_per_eV_per_atom": 0.44, "mean_states_per_eV_per_atom_in_ranges_from_the_fermi_level": {"−1.5 to 0 eV": 0.64, "−0.3 to 0 eV": 0.5, "0 to 0.3 eV": 0.43, "0 to 1.5 eV": 0.56}, "shares_at_the_fermi_level_percent": {"Ga 4p": 56, "Ca 3d": 37, "Ga 4s": 2, "the rest": 5}, "states_at_the_fermi_level_per_eV_per_atom_of_its_element": {"Ca 3d": 0.33, "Ga 4s": 0.02, "Ga 4p": 0.5}}, "ground_state": {"method": "r²SCAN", "program": "our DFT code", "energy_above_hull_meV_per_atom": 0, "magnetic_order": "none"}, "notes_on_the_results": {"notes": ["Within 1.5 eV of the Fermi level the density of states, per eV and atom and averaged over about 0.1 eV, is highest (0.87) at −0.60 eV. It stays above half of that from −1.78 to +0.08 eV. Within 1.5 eV of the Fermi level it is lowest (0.42) at +0.15 eV.", "The remaining notes are on the crystal's structure and ground state.", "Learned potentials relaxed some other structures of this formula and put them higher, and DFT didn't calculate them, so one may still be lower."]}, "run_times": {"this_property": ["Our DFT code, r²SCAN single point with density of states, 2 runs (4 atoms, 648 k-points, 4,335-point k-mesh for the density of states): 6 to 8 s each on 16 vCPUs (AMD EPYC).", "Of these, the runs added for the analysis of the shells used 96 vCPU-seconds.", "Of these, the runs added for the analysis of the Fermi level used 2.1 vCPU-minutes."]}}